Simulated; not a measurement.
{"step": "CHCHCHCHCHCH* + O* → CHCHCHCHCHC* + OH*", "face": "Rh(111)", "about": "Part of a network of reactions for the thermal atomic layer deposition of Rh on itself. The slab was cut from the crystal at rev-vdW-DF2's lattice (a = 3.811 Å), and is 6.6 Å thick, with its lowest 50% of atoms held. In rev-vdW-DF2's tests of this slab with Cl, CO and an adatom, a finer k-mesh than the energies' moved an energy of adsorption by up to 0.01 eV (0.6%), a wider cell (where the site was the same) by 0.04 eV (2.1%), and more held layers by 0.06 eV (3.0%), where the percentages are of those energies' mean size. The clean slab has no moment in rev-vdW-DF2, but r²SCAN+rVV10 has a magnetic state that is 3 meV an atom lower, which isn't used.", "method": "Plane-wave PAW DFT in our DFT code. rev-vdW-DF2 made the structures and vibrations, from starts that learned potentials proposed, and r²SCAN+rVV10, optB88-vdW and RPBE are single points on those structures. optB88-vdW is close kin to rev-vdW-DF2, so their agreement shows little, and RPBE has no dispersion, so it binds large fragments too weakly. A star marks what is adsorbed. Each fragment is alone in its cell on a clean face, where a film that grows is crowded and rough. Energies are electronic, with no zero-point energy unless they say so. The slab is Rh64, with its lowest 32 atoms held, in a cell of 1.01 nm² by 22.5 Å, with a dipole correction. Its k-mesh is 2×2 shifted for structures and 3×3 shifted for energies, which are extrapolated from a Gaussian smearing of 0.2 eV. Each energy had a search for lower electronic states. rev-vdW-DF2's also tested for a magnet, and the other methods have spin only where it found one. Wavenumbers are with the slab held still, so by the reduced mass the stretch of a bond to one of its atoms is too low, by up to about half where that atom is much the lighter. Reactants and products are each at their lowest found, and apart, from runs that aren't among those timed here. Atoms count as bonded within 1.22 times the sum of their covalent radii plus 0.1 Å, and hollows of different stacking aren't told apart.", "search": "The learned potential PET-MAD began 18 scans and 40 guesses with the bonds half made, and refined the lowest, which it also tried at 24 other places. Another learned potential climbed from 32 copies of the lowest tops. DFT tried 3 of the lowest paths, and a lower one may exist. Moves between sites and conformers are taken to be faster than the step. One calculator jumped between all these structures, which is the likely cause of any warning on its trajectory's energy.", "known_errors": ["Against 15 barriers of small molecules on Ru, Rh, Ir and NiAl, derived from measurements (three are those of functionals that match molecular beams, one of them RPBE), the mean absolute error was 0.41 eV (46% of the mean size) in rev-vdW-DF2, 0.50 (55%) in r²SCAN+rVV10, 0.35 (39%) in optB88-vdW and 0.16 (18%) in RPBE. On average rev-vdW-DF2 put the 7 from the gas 0.56 eV (77%) too low, the 5 splittings on the surface 0.29 eV (31%) too low and the 3 recombinations 0.28 eV (22%) too high. In rev-vdW-DF2, 29 differences between them of over 0.2 eV (0.87 on average) were 58% off, and 86% had the right sign. So rev-vdW-DF2 missed our pass mark (0.2 eV and 25%, with differences under 50% off and 85% right in sign). RPBE met it. Trends between faces are barely tested. No measured case had a halogen, a precursor or a large ligand, or was on Mo or a silicide.", "A random 162 steps were searched again on PET-MAD alone, about three times as hard and from another seed. In rev-vdW-DF2 its top was over 0.1 eV lower (about 14% of a typical barrier) in 24, and that much higher in 11. Only 10 of the lower ones were converged saddles that lead to the products, and those were at most 0.5 eV lower.", "As a test of the program alone, VASP made r²SCAN+rVV10 single points on the same structures for 1099 steps of smaller fragments without spin. Its barriers differed from our DFT code's by a mean 0.004 eV (0.6% of their mean size), and by at most 0.03."], "outcome": "The top is a saddle that was converged on DFT's forces, with a negative curvature along its mode. DFT relaxations from its two sides gave the structures before and after it. Those could stop at 0.05 eV/Å, so either may be a shelf and no true minimum.", "top_above_the_reactants_eV": {"rev-vdW-DF2": 1.41, "r²SCAN+rVV10": 1.45, "optB88-vdW": 1.51, "RPBE": 1.49, "range": "0.10 eV, 7% of their mean size (0.10 eV without RPBE)"}, "reaction_energy_eV": {"rev-vdW-DF2": 0.09, "r²SCAN+rVV10": -0.02, "optB88-vdW": 0.17, "RPBE": 0.18, "range": "0.20 eV, 174% of their mean size (0.19 eV without RPBE)", "signs": "too near zero to tell"}, "rates": {"about": "By transition-state theory, at kT/h over the highest in free energy of the top and the two sides, with no tunnelling, diffusion or count of equivalent paths. Where two fragments meet, a constant is per site, and is to be multiplied by both coverages. The adsorbate's atoms vibrate harmonically on a rigid slab, with imaginary modes and those under 50 cm⁻¹ raised to that, which understates the entropy of what is loosely bound.", "°C": [200, 300, 400], "forward": {"rev-vdW-DF2_zero_point_change_to_the_top_eV": -0.18, "rev-vdW-DF2_prefactor_over_the_top_at_300_°C_per_s": "1.5e+13", "log10_rate_constant_per_s": {"rev-vdW-DF2": [0.1, 2.4, 4.1], "r²SCAN+rVV10": [-0.5, 2.0, 3.7], "optB88-vdW": [-1.1, 1.5, 3.3], "RPBE": [-0.9, 1.6, 3.4], "range": [1.2, 0.9, 0.8], "range_without_RPBE": [1.2, 0.9, 0.8]}}, "backward": {"rev-vdW-DF2_zero_point_change_to_the_top_eV": -0.14, "rev-vdW-DF2_prefactor_over_the_top_at_300_°C_per_s": "6.2e+12", "log10_rate_constant_per_s": {"rev-vdW-DF2": [0.3, 2.5, 4.1], "r²SCAN+rVV10": [-1.4, 1.1, 2.9], "optB88-vdW": [0.0, 2.3, 3.9], "RPBE": [0.3, 2.5, 4.0], "range": [1.7, 1.4, 1.2], "range_without_RPBE": [1.7, 1.4, 1.2]}}}, "in_rev-vdW-DF2": {"apart": {"CHCHCHCHCHCH*": "C to 2 Rh (×2); C to 1 Rh (×4)", "O*": "O to 3 Rh", "CHCHCHCHCHC*": "C to 3 Rh (×2); C to 1 Rh (×4)", "OH*": "O to 3 Rh"}, "along_the_path": {"before": {"eV_against_the_top_on_the_structures_mesh": -1.21, "parting_C1–H2_Å": 1.1, "forming_H2–O13_Å": 2.39, "bonded": "C to 2 Rh; C to 1 Rh (×4); C to 3 Rh; O to 3 Rh"}, "top": {"eV_against_the_top_on_the_structures_mesh": 0.0, "parting_C1–H2_Å": 1.43, "forming_H2–O13_Å": 1.28, "bonded": "C to 3 Rh (×2); C to 1 Rh (×4); O to 3 Rh"}, "after": {"eV_against_the_top_on_the_structures_mesh": -1.1, "parting_C1–H2_Å": 2.84, "forming_H2–O13_Å": 0.98, "bonded": "C to 3 Rh (×2); C to 1 Rh (×4); O to 2 Rh"}}, "at_the_top": {"bonds_to_the_slab_Å": {"C1–Rh(s)": [1.97, 2.15, 2.19], "C3–Rh(s)": [2.17], "C5–Rh(s)": [2.23], "C7–Rh(s)": [2.16], "C9–Rh(s)": [2.2], "C11–Rh(s)": [2.02, 2.11, 2.35], "O13–Rh(s)": [2.02, 2.18, 2.22]}, "own_bonds_Å": {"C1–C3": 1.42, "C3–C5": 1.47, "C5–C7": 1.44, "C7–C9": 1.46, "C9–C11": 1.43}, "bader_charge_e": -1.12, "bader_charges_e": {"C1": -0.42, "C3": -0.06, "C5": -0.06, "C7": -0.06, "C9": -0.05, "C11": -0.26, "O13": -0.86}, "work_function_eV": {"clean": 5.43, "with_it": 4.56}, "d_band_centre_of_the_bonded_atoms_when_clean_eV": -1.77, "largest_move_of_a_slab_atom_Å": 0.19, "wavenumbers_cm-1": "1725i 134 173 236 256 300 320 331 354 391 413 446 480 497 509 607 721 768 789 801 828 852 922 944 963 1072 1150 1174 1214 1276 1348 1363 1380 1400 2761 2996 3004 3019 3031", "structure_Å": "C1 0.00 0.00 1.46; H2 0.73 1.17 1.85; C3 -0.32 -1.20 2.15; H4 0.42 -1.66 2.82; C5 -1.68 -1.77 2.22; H6 -1.68 -2.78 2.63; C7 -2.97 -1.15 2.23; H8 -3.76 -1.78 2.67; C9 -3.33 0.27 2.19; H10 -4.11 0.58 2.89; C11 -2.54 1.28 1.56; H12 -2.48 2.27 2.08; O13 1.29 2.26 1.49; Rh(s) 1.53 0.62 0.07; Rh(s) 0.13 -1.70 0.08; Rh(s) -1.25 0.72 0.11; Rh(s) -2.59 -1.72 0.18; Rh(s) -3.96 0.68 0.12; Rh(s) -2.61 3.04 0.01; Rh(s) 0.11 3.06 0.06; Rh(s) 2.81 3.00 0.05"}}, "run_times": ["a search for a fragment's poses with the learned potential PET-MAD (76 atoms): 660 s on 16 vCPUs (AMD EPYC).", "a search for a step's saddles with the learned potential PET-MAD (77 atoms): 516 s on 16 vCPUs (AMD EPYC).", "rev-vdW-DF2 search for a saddle and its ends in our DFT code, with the learned potential PET-MAD choosing the steps (77 atoms): 582 s on 16 vCPUs (AMD EPYC).", "rev-vdW-DF2 relaxation of a slab in our DFT code (64 atoms): 27 s on 16 vCPUs (AMD EPYC).", "rev-vdW-DF2 single point on a slab in our DFT code, with a search for lower electronic states, 3 runs (64 to 77 atoms): 21 to 281 s each on 16 vCPUs (AMD EPYC).", "r²SCAN+rVV10 single point on a slab in our DFT code, with a search for lower electronic states, 2 runs (64 to 77 atoms): 103 to 153 s each on 16 vCPUs (AMD EPYC).", "optB88-vdW single point on a slab in our DFT code, with a search for lower electronic states, 2 runs (64 to 77 atoms): 43 to 52 s each on 16 vCPUs (AMD EPYC).", "RPBE single point on a slab in our DFT code, with a search for lower electronic states, 2 runs (64 to 77 atoms): 26 to 58 s each on 16 vCPUs (AMD EPYC, Intel Xeon).", "searches for saddles and their ends with a learned potential, and not DFT (77 atoms): 5 s on one shared H100.", "rev-vdW-DF2 force constants of an adsorbate by finite differences in our DFT code, 3 runs (77 atoms): 303 to 390 s each on 16 vCPUs (AMD EPYC)."]}